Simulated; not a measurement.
{"formula": "SrDyIO6", "space_group": "P-31c", "property": "band gap", "method": {"name": "HSE06, without phonons or spin–orbit coupling, but for the values that name the coupling", "program": "our DFT code", "known_error": "In our tests on crystals other than halides to which it gave 4 to 6 eV, HSE06 missed 14 measured band gaps by 0.4 eV on average, nearly always too narrow, and 28 edges of absorption by as much, either way."}, "notes": ["Real 4f levels can lie within the gap, and absorb light below it.", "The remaining notes are on the crystal's structure and ground state.", "Dy is calculated as trivalent, with its 4f electrons held in the core, so their moment and levels are left out. Its PAW file is pslibrary's, regenerated with an added f projector that was set by agreement with VASP.", "The ground state's values with spin–orbit coupling are our DFT code's without it, plus the changes that VASP finds in r²SCAN, since our DFT code can't add it with our PAW files that hold 4f electrons in the core."], "caution": "Some of these results are doubtful; see the notes after them.", "structure": {"cell": {"a": 5.609, "c": 10.102}, "sites": [["Sr", "2b", 0, 0, 0], ["Dy", "2c", "1/3", "2/3", 0.25], ["I", "2d", "2/3", "1/3", 0.25], ["O", "12i", 0.0503, 0.3967, 0.6442]], "relaxed_in": "r²SCAN", "starting_structure": "a calculated one from the Alexandria database"}, "values": {"band_gap_eV": 4.53, "gap_type": "indirect", "valence_top_at": "M", "conduction_bottom_at": "Γ", "least_direct_gap_eV": 4.63, "least_direct_gap_at": "Γ", "band_gap_with_spin_orbit_eV": 4.53, "least_direct_gap_with_spin_orbit_eV": 4.61}, "ground_state": {"method": "r²SCAN", "program": "our DFT code", "energy_above_hull_meV_per_atom": 0, "band_gap_eV": 3.35, "band_gap_with_spin_orbit_eV": 3.35, "magnetic_order_without_4f_moments": "none"}, "notes_on_the_results": {"notes": ["Spin–orbit coupling doesn't change the gap in VASP's r²SCAN on this structure, and so is taken not to change HSE06's. That is only an estimate. The least direct gap with it is estimated in the same way. The coupling can't be added in our DFT code, since our PAW files with 4f electrons in the core are only scalar-relativistic."]}, "run_times": {"this_property": ["Our DFT code, HSE06 single point (18 atoms, 32 k-points): 28 s on 16 vCPUs (Intel Xeon)."]}}